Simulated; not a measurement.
{"formula": "AgGa7", "space_group": "Fm-3m", "property": "orbital make-up of the electronic states", "method": {"name": "r²SCAN, with Löwdin's projections of the states", "program": "our DFT code", "known_error": "In our tests on 61 crystals, our DFT code and VASP agreed within 0.05 eV on a centre and 1 point on a share nine times in ten, but another choice of orbitals often changes a share by 10 to 60% of itself, and typically moves a centre by 0.1 eV, or by 0.3 for an early metal's d and 0.7 for a metal's p."}, "notes": ["Our DFT code projects the states on free atoms' orbitals, made orthogonal by Löwdin's method, and our own script averages over energy, so counts and shares are approximate.", "A shell's centre is the mean energy of the middle 80% of its filled states, over all its element's atoms, and its marks are the means around their 10% and 90% points. Its count includes its share of the bonds, so a formally empty shell has one too.", "Energies are from the Fermi level, and states are counted down to −12 eV, or −17 for Ga 4s and Ga 4p. A shell may have gaps between its marks, so its centre is a mean and needn't be a level. Weight in a distant band can pull a mark far out, and the centre too.", "Densities of states are of both spins, and are converged to about 5%, except beside narrow peaks and in dips. Those at the Fermi level are averaged over about 0.1 eV, so beside a steep edge they take in its tail.", "The rest of the states lies in shells that aren't named, such as most elements' outer s, or in no orbital, as between the atoms. Most metals' empty p shells aren't projected on, so their neighbours' counts and shares take in part of that weight."], "values": {"filled_shells": {"Ag 4d": {"electrons_per_atom": 9.7, "centre_eV": -5.31, "lower_mark_eV": -6.2, "upper_mark_eV": -3.8}, "Ga 4s": {"electrons_per_atom": 1.2, "centre_eV": -5.3, "lower_mark_eV": -10.1, "upper_mark_eV": -1.0}, "Ga 4p": {"electrons_per_atom": 1.9, "centre_eV": -4.43, "lower_mark_eV": -9.3, "upper_mark_eV": -0.7}}, "states_at_the_fermi_level_per_eV_per_atom": 0.28, "mean_states_per_eV_per_atom_in_ranges_from_the_fermi_level": {"−1.5 to 0 eV": 0.35, "−0.3 to 0 eV": 0.31, "0 to 0.3 eV": 0.3, "0 to 1.5 eV": 0.35}, "shares_at_the_fermi_level_percent": {"Ga 4p": 61, "Ga 4s": 31, "Ag 4d": 3, "the rest": 5}, "states_at_the_fermi_level_per_eV_per_atom_of_its_element": {"Ag 4d": 0.057, "Ga 4s": 0.099, "Ga 4p": 0.2}}, "structure": {"cell": {"a": 8.255}, "sites": [["Ag", "4a", 0, 0, 0], ["Ga", "4b", 0.5, 0.5, 0.5], ["Ga", "24d", 0, 0.25, 0.25]], "relaxed_in": "r²SCAN", "starting_structure": "a calculated one from the Alexandria database"}, "ground_state": {"method": "r²SCAN", "program": "our DFT code", "energy_above_hull_meV_per_atom": 127, "magnetic_order": "none"}, "notes_on_the_results": {"notes": ["Within 1.5 eV of the Fermi level the density of states, per eV and atom and averaged over about 0.1 eV, is highest (0.42) at −0.55 eV. Within 1.5 eV of the Fermi level it is lowest (0.28) at the Fermi level."]}, "run_times": {"this_property": ["Our DFT code, r²SCAN single point with density of states (8 atoms, 8×8×8 k-mesh, 14×14×14 k-mesh for the density of states): 22 s on 4 vCPUs (AMD EPYC)."]}}